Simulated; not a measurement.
{"formula": "Ca3Rh(CN)3", "space_group": "P6_3/m", "property": "band gap", "method": {"name": "HSE06, without phonons or spin–orbit coupling, but for the values that name the coupling", "program": "dft"}, "notes": ["HSE06's band edges were sought on its k-mesh, at points where the ground state's bands lie at or near their edges, and where its own levels pointed to a narrower gap. So a place that symmetry doesn't fix is usually taken from those bands, and is only rough.", "Coordinates of k are in the reciprocal axes of the conventional cell."], "values": {"band_gap_eV": 1.29, "gap_type": "indirect", "valence_top_at": "near k = (0.3, 0.3, 0.13)", "conduction_bottom_at": "Γ", "least_direct_gap_eV": 1.68, "least_direct_gap_at": "Γ", "band_gap_with_spin_orbit_eV": 1.29}, "structure": {"cell": {"a": 8.543, "c": 5.084}, "sites": [["Ca", "6h", 0.357, 0.0585, 0.25], ["Rh", "2c", "1/3", "2/3", 0.25], ["C", "6h", 0.1313, 0.7, 0.25], ["N", "6h", 0.0157, 0.7452, 0.25]], "relaxed_in": "r²SCAN", "starting_structure": "a guess, made by putting other elements into a known structure and scaling its cell"}, "ground_state": {"method": "r²SCAN", "program": "dft", "energy_above_hull_meV_per_atom": 40, "band_gap_eV": 0.84, "magnetic_order": "none"}, "notes_on_the_results": {"notes": ["Spin–orbit coupling doesn't change the gap in r²SCAN on this structure, and so is taken not to change HSE06's."], "on_the_method": {"known_error": "In our tests on 13 compounds of Ru, Rh or Os without moments, to which it gave under 2.3 eV, HSE06's gap was always wider than the measured one, by 0.35 eV on average."}}, "run_times": {"this_property": ["HSE06 single point with band energies, 2 runs (20 atoms, 96 k-points): 59 s (bands at 3 k-points) and 66 s (bands at 1 k-point) on 16 vCPUs (AMD EPYC).", "HSE06 single point (20 atoms, 96 k-points): 2.1 min on 16 vCPUs (AMD EPYC).", "r²SCAN+SOC single point with band energies (20 atoms, 96 k-points, with a search for the band edges over many further k-points): 27 s on 16 vCPUs (AMD EPYC).", "Together these used 74 vCPU-minutes.", "Of these, the runs added for a study of the band edges with spin–orbit coupling (methods run: r²SCAN+SOC) used 7.2 vCPU-minutes.", "A calculation may also rest on runs that weren't added for it."]}}